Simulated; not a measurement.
{"formula": "MgCdGe2As4", "space_group": "I-4", "property": "electronic permittivity and Born charges", "method": {"name": "HSE06 perturbation theory, with the ions held, on the structure from r²SCAN+rVV10", "program": "dft", "known_error": "In our tests of HSE06 on 19 crystals without moments, the electronic permittivity was typically 2% from the measured one, and at worst 35% too low."}, "notes": ["Those differ slightly, which adds to the error of any difference between the runs, and can by itself fail a check.", "The structure's stability wasn't tested in HSE06."], "caution": "Some of these results are doubtful; see the notes after them.", "structure": {"cell": {"a": 5.949, "c": 11.142}, "sites": [["Mg", "2a", 0, 0, 0], ["Cd", "2c", 0, 0.5, 0.25], ["Ge", "2b", 0, 0, 0.5], ["Ge", "2d", 0, 0.5, 0.75], ["As", "8g", 0.2232, 0.2532, 0.6232]], "relaxed_in": "r²SCAN+rVV10", "starting_structure": "a calculated one from the Open Quantum Materials Database"}, "values": {"electronic_permittivity": null, "refractive_index": null, "principal_refractive_indices": null, "birefringence": null, "reflectance_below_the_gap": null, "electronic_polarisability_Å3_per_formula_unit": null, "electronic_permittivity_tensor": null, "born_charges_e": null}, "ground_state": {"method": "r²SCAN+rVV10", "program": "dft", "energy_above_hull_meV_per_atom": 6, "magnetic_order": "none"}, "notes_on_the_results": {"notes": ["The numbers that follow are only as calculated, and are too unsure to count as results. The response to a field didn't converge with the k-points of our usual mesh, and no finer one was run.", "Electronic permittivity ε∞, with the ions held: 9.75 in the plane of a and b and 10.12 along c, with a mean of 9.87. Well below the gap and above the vibrations, the mean gives a refractive index of 3.142, and the birefringence is 0.058, with the higher index for a field along c.", "Born charges in e, as means over directions: Mg +1.89 (principal values +1.54, +2.07 and +2.07), Cd +2.08 (principal values +1.75, +2.24 and +2.24), Ge1 +2.04, Ge2 +2.01, As −2.00 (principal values −2.19, −2.03 and −1.79).", "Where the gap without exact exchange is narrow or closed, as it is here, HSE06's electronic permittivity can be far off.", "The remaining notes are on the crystal's structure and ground state.", "At its size, the gap in r²SCAN+rVV10 is typically 20 to 40% too narrow, by our tests, and can be under half the real one."]}, "run_times": {"this_property": ["HSE06 single point (8 atoms, 36 k-points): 20 s on 16 vCPUs (AMD EPYC).", "HSE06 DFPT permittivity and Born charges with their ground state (8 atoms, 36 k-points): 12 min on 16 vCPUs (AMD EPYC).", "r²SCAN DFPT permittivity and Born charges with their ground state (8 atoms, 36 k-points): 1.7 min on 4 vCPUs (AMD EPYC).", "r²SCAN DFPT permittivity and Born charges with their ground state (8 atoms, 200 k-points, further k-points of its own for the field's response): 5.0 min on 4 vCPUs (Intel Xeon 6975P-C).", "Together these used 3.9 vCPU-hours."]}}